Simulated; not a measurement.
{"formula": "MgHf2Ti3N6", "space_group": "C2/m", "property": "electric field gradients and quadrupole couplings", "method": {"name": "r²SCAN", "program": "dft", "known_error": "In our tests on 74 crystals, 83 quadrupole couplings of various elements lay typically 10% from the measured ones, and within 25% four times in five, though small ones can be far off."}, "notes": ["The gradients are for atoms at rest. Vzz is the tensor's principal value of largest size. A coupling is the size of eQVzz/h, for the isotope's tabulated quadrupole moment Q (Stone, IAEA, INDC(NDS)-0833, 2021). A site's number counts its element's sites in the structure's order.", "Spin–orbit coupling is left out, which can move the gradients at and beside Hf. In our tests it moved some heavy elements' by next to nothing, and Bi's in Bi₂Se₃ by over half."], "caution": "Some of these results are doubtful; see the notes after them.", "structure": {"cell": {"a": 13.444, "b": 3.08, "c": 6.158, "beta": 103.48}, "sites": [["Mg", "2a", 0, 0, 0], ["Hf", "4i", 0.3377, 0, 0.6726], ["Ti", "2c", 0, 0, 0.5], ["Ti", "4i", 0.3405, 0, 0.1743], ["N", "4i", 0.1657, 0, 0.588], ["N", "4i", 0.1678, 0, 0.0755], ["N", "4i", 0.4977, 0, 0.2522]], "relaxed_in": "r²SCAN", "starting_structure": "a calculated one from the Alexandria database"}, "values": {"sites": {"Mg": {"Vzz_1e21_V_per_m2": -0.08, "asymmetry": 0.93, "isotope": "25Mg", "quadrupole_coupling_size_MHz": 0.405, "highest_NQR_line_MHz": 0.109}, "Hf": {"Vzz_1e21_V_per_m2": -0.99, "asymmetry": 0.61, "isotope": "177Hf", "quadrupole_coupling_size_MHz": 80.9, "highest_NQR_line_MHz": 16.6}, "Ti1": {"Vzz_1e21_V_per_m2": -1.37, "asymmetry": 0.45, "isotope": "49Ti", "quadrupole_coupling_size_MHz": 8.16, "highest_NQR_line_MHz": 1.71}, "Ti2": {"Vzz_1e21_V_per_m2": 0.6, "asymmetry": 0.37, "isotope": "49Ti", "quadrupole_coupling_size_MHz": 3.6, "highest_NQR_line_MHz": 0.761}, "N1": {"Vzz_1e21_V_per_m2": 0.54, "asymmetry": 0.23, "Vzz_axis": "along its bonds to Hf and Ti", "isotope": "14N", "quadrupole_coupling_size_MHz": 0.267, "highest_NQR_line_MHz": 0.216}, "N2": {"Vzz_1e21_V_per_m2": 0.38, "asymmetry": 0.33, "Vzz_axis": "along its bonds to Mg and Ti", "isotope": "14N", "quadrupole_coupling_size_MHz": 0.187, "highest_NQR_line_MHz": 0.156}, "N3": {"Vzz_1e21_V_per_m2": -1.52, "asymmetry": 0.11, "Vzz_axis": "along its bonds to Hf and Ti", "isotope": "14N", "quadrupole_coupling_size_MHz": 0.751, "highest_NQR_line_MHz": 0.584}}}, "ground_state": {"method": "r²SCAN", "program": "dft", "energy_above_hull_meV_per_atom": 41, "magnetic_order": "none"}, "notes_on_the_results": {"notes": ["At N2, a coarser mesh of k-points changes the gradient by 5%.", "By Löwdin's projections, N1's p orbital along the axis of Vzz holds 1.42 electrons, and the two across it 1.44 each on average; N2's p orbital along the axis of Vzz holds 1.49 electrons, and the two across it 1.45 each on average; N3's p orbital along the axis of Vzz holds 1.49 electrons, and the two across it 1.49 each on average. These counts move charge from anions to cations, so they compare only between sites with like neighbours, and to about 0.03 electron. In our tests an imbalance of under 0.2 electron followed the gradient poorly.", "At Mg, Hf, Ti1 and Ti2, a coarser mesh of k-points may change the gradient by up to a quarter, or by 0.04 × 10²¹ V/m² where it is small.", "Where the asymmetry is near 1, Vzz's sign and axis say little."]}, "run_times": {"this_property": ["r²SCAN single point with electric field gradients, 2 runs (12 atoms): 9 s (756 k-points) and 27 s (1,617 k-points) on 16 vCPUs (AMD EPYC).", "r²SCAN single point (12 atoms, 756 k-points): 19 s on 16 vCPUs (AMD EPYC).", "Together these used 15 vCPU-minutes."]}}